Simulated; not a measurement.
{"formula": "NaFeI4", "space_group": "I-4", "property": "band gap", "method": {"name": "HSE06, without phonons or spin–orbit coupling, but for the values that name the coupling", "program": "dft", "known_error": "In our tests on 44 magnetic insulators of 3d metals, HSE06 missed the measured gap, mostly an edge of absorption, by 0.7 eV on average, and was usually too wide."}, "notes": ["Whether the gap is direct is judged in the zone of the magnetic cell, which is twice as large as the crystal's primitive cell and folds its bands.", "That is with the moments along c, and is only an estimate, since a magnet's band edges may be other states in the two methods.", "The remaining notes are on the crystal's structure and ground state.", "r²SCAN+U+rVV10 can choose the wrong magnetic order, or give one to a crystal that really has none."], "caution": "The crystal's structure or ground state is in some doubt; see the notes after the results.", "values": {"band_gap_eV": 2.43, "gap_type": "direct", "least_direct_gap_eV": 2.43, "band_gap_with_spin_orbit_eV": 2.26, "sizes_of_the_largest_moments_within_atomic_spheres_μB": {"Fe": 3.89, "I": 0.12}}, "structure": {"cell": {"a": 6.667, "c": 11.467}, "sites": [["Na", "2a", 0, 0, 0], ["Fe", "2c", 0, 0.5, 0.25], ["I", "8g", 0.1955, 0.2414, 0.3706]], "relaxed_in": "r²SCAN+U+rVV10 (U = 2.5 eV on Fe)", "starting_structure": "a calculated one, made by putting other elements into a structure from the Materials Project or the Crystallography Open Database and relaxing it with the learned potential PET-OMat"}, "ground_state": {"method": "r²SCAN+U+rVV10", "program": "dft", "energy_above_hull_meV_per_atom": 102, "band_gap_eV": 1.67, "band_gap_with_spin_orbit_eV": 1.5, "magnetic_order": "antiferromagnetic"}, "notes_on_the_results": {"notes": ["The gap with spin–orbit coupling is HSE06's, less the 0.17 eV that the coupling takes from the gap in r²SCAN+U+rVV10 on this structure.", "The remaining notes are on the crystal's structure and ground state.", "Another structure of this formula, one built by analogy with a form of NaFeBr₄, in space group Pnma, lies 36 meV per atom below the crystal."]}, "run_times": {"this_property": ["HSE06 single point with band energies (12 atoms, 18 k-points, bands at 6 k-points, spin-polarised): 95 s on 16 vCPUs (AMD EPYC)."]}}